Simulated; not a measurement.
{"formula": "ZnS", "space_group": "F-43m", "property": "the elastic constants, and the bulk, shear and Young's moduli", "method": {"name": "small strains, starting from the crystal as relaxed in OFR2", "program": "VASP 6.6.1", "run_in": "OFR2", "as_run": ["VASP strained the relaxed crystal, in OFR2."], "in_general": "The cell is strained slightly along each independent direction, its atoms are relaxed, and the elastic constants are read from the stresses, in the ground state's own method and magnetic order. The moduli are Hill's means for a dense polycrystal at 0 K. They say how a perfect crystal gives at first, and nothing of when it yields or breaks. Our DFT code, VASP or ABINIT gives the forces and stresses, and our own scripts fit the constants to them. Outside our DFT code they also relax the atoms, and they correct VASP's stress for its cutoff."}, "notes": ["VASP strained the relaxed crystal, in OFR2."], "structure": {"cell": {"a": 5.357}, "sites": [["Zn", "4a", 0, 0, 0], ["S", "4c", 0.25, 0.25, 0.25]], "relaxed_in": "OFR2", "starting_structure": "a measured one from the Crystallography Open Database"}, "values": {"bulk_modulus_in_GPa": 78, "shear_modulus_in_GPa": 34, "Young's_modulus_in_GPa": 89}, "notes_on_the_results": {"notes": ["Elastic constants in GPa (atoms relaxed under strains of about 1%): C₁₁ = 105, C₁₂ = 64.0, C₄₄ = 47.7.", "A polycrystal, by Hill's mean: bulk modulus 77.8 GPa, shear modulus 34.1 GPa, Young's modulus 89.2 GPa, Poisson's ratio 0.31."]}, "run_times": {"this_calculation": ["The learned potential PET-OMat, finite-difference Hessian to precondition DFT's relaxation, 2 runs (2 atoms): 10 to 11 s each on 4 vCPUs (AMD EPYC).", "VASP, OFR2 relaxation in a fixed cell for the elastic constants, 2 runs (2 atoms, 8×8×8 k-mesh, 3 steps): 55 to 56 s each on 4 vCPUs (Intel Xeon).", "Together these used 8.8 vCPU-minutes."]}}